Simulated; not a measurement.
{"formula": "LaPdP", "space_group": "I4_1md", "property": "plasma frequency and Fermi velocity", "method": {"name": "r²SCAN", "program": "The DFT code and BoltzTraP2 26.3.1", "known_error": "In our tests on 28 metals, its plasma frequencies missed the measured ones by 13% in the median and were mostly too high, most of all in the magnets Fe and FeSn, at 1.7 and 2.6 times the measured."}, "notes": ["BoltzTraP2 interpolated the bands from 161 irreducible k-points. The sums over the Fermi surface are at 300 K, without spin–orbit coupling. The plasma frequency is Drude's, unscreened. All electrons are taken to have one mean free path λ, which isn't calculated. Correlations that make electrons heavier are left out."], "caution": "The crystal's structure or ground state is in some doubt; see the notes after the results.", "values": {"plasma_frequency_eV": 1.59, "rms_fermi_velocity_1e5_m_per_s": 2.27, "resistivity_times_mean_free_path_1e-16_ohm_m2": 51.4, "lowest_plasma_frequency_eV": 1.16, "highest_plasma_frequency_eV": 1.76, "resistivity_times_mean_free_path_along_best_axis_1e-16_ohm_m2": 40.2, "resistivity_times_mean_free_path_along_worst_axis_1e-16_ohm_m2": 116}, "structure": {"cell": {"a": 4.156, "c": 14.784}, "sites": [["La", "4a", 0, 0, 0], ["Pd", "4a", 0, 0, 0.4156], ["P", "4a", 0, 0, 0.5821]], "relaxed_in": "r²SCAN", "starting_structure": "a calculated one from the Alexandria database"}, "ground_state": {"method": "r²SCAN", "program": "dft", "energy_above_hull_meV_per_atom": 25, "magnetic_order": "none"}, "notes_on_the_results": {"notes": ["The plasma frequency is 1.76 eV in the ab plane and 1.16 along c, with a root mean square of 1.59. On their own k-mesh, these sums have 0.40 states per eV and atom at the Fermi level.", "The resistivity times λ is 40.2 × 10⁻¹⁶ Ω m² in the ab plane and 116 along c, with a harmonic mean of 51.4.", "The remaining notes are on the crystal's structure and ground state.", "The crystal lies 25 meV per atom above another structure of this formula, one from the Materials Project in space group P6_3/mmc."]}, "run_times": {"this_property": ["r²SCAN single point with band energies, 2 runs (6 atoms, 400 k-points): 12 s (bands at 65 k-points) and 31 s (bands at 161 k-points) on 4 vCPUs (Intel Xeon).", "r²SCAN single point with band energies (6 atoms, 400 k-points, bands at 320 k-points): 9 s on 16 vCPUs (Intel Xeon).", "BoltzTraP2, band interpolation and Boltzmann transport, 2 runs (6 atoms, 5 bands): 3 s (65 irreducible k-points) and 3 s (161 irreducible k-points) on 4 vCPUs (Intel Xeon).", "Together these used 5.7 vCPU-minutes."]}}